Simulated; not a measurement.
{"formula": "AgMg2AlTe4", "space_group": "I-42m", "property": "spin–orbit splittings at the band edges", "method": {"name": "r²SCAN with spin–orbit coupling", "program": "dft", "known_error": "In our tests on 11 semiconductors with no atom heavier than tellurium, r²SCAN's split-off energies were typically 5% under the measured ones (in Carrier and Wei, arXiv:cond-mat/0403409), while its gaps are usually too narrow, and its spin splittings have had only one test against measurement (Sakano et al., arXiv:1205.3005)."}, "notes": ["The bands, and so the gap, were made self-consistent with spin–orbit coupling, with no atom moved.", "Coordinates of k are in the reciprocal axes of the conventional cell.", "The remaining notes are on the crystal's structure and ground state.", "r²SCAN+rVV10 puts Cu's and Ag's filled d levels too high, so such a compound's gap is typically 0.6 to 1.1 eV too narrow, and can close.", "With spin–orbit coupling a gap in r²SCAN+rVV10 is usually too narrow, so it needn't be nearer the real one than the gap without."], "structure": {"cell": {"a": 6.401, "c": 12.419}, "sites": [["Ag", "2a", 0, 0, 0], ["Mg", "4d", 0, 0.5, 0.25], ["Al", "2b", 0, 0, 0.5], ["Te", "8i", 0.2379, 0.2379, 0.3795]], "relaxed_in": "r²SCAN+rVV10", "starting_structure": "a calculated one from the Alexandria database"}, "values": {"r²SCAN_gap_without_the_coupling_eV": 2.35, "r²SCAN_gap_with_the_coupling_eV": 2.16, "valence_top_at": "near k = (0.02, 0, 0)", "conduction_bottom_at": "Γ", "valence_split_off_energy_eV": 0.66, "valence_spin_splitting_meV": 11, "valence_spin_splitting_coefficient_α_eV_Å": 0.27, "conduction_spin_splitting_meV": 0, "conduction_spin_splitting_coefficient_α_eV_Å": "under 0.05"}, "ground_state": {"method": "r²SCAN+rVV10", "program": "dft", "energy_above_hull_meV_per_atom": 6, "magnetic_order": "none"}, "notes_on_the_results": {"notes": ["Without the coupling, the valence edge at Γ has three levels within 115 meV. With it, the second pair of levels there lies 78 meV lower than the first, and the third 705 meV lower. That fits one threefold level which the crystal field has split, with a split-off energy of 659 meV, though the levels' orbitals weren't examined.", "Without the coupling, the conduction edge isn't a threefold level that lies clear of the other bands, so it gets no split-off energy.", "Spins at the valence edge: the band's two branches lie 11 meV apart. The edge lies 0.020 Å⁻¹ from Γ, where time reversal makes them meet, and 2.5 meV higher than the band there. Near Γ they part by 2αk, with a linear coefficient α of 0.27 eV Å across [0 0 1] and next to nothing along it. The spins turn the opposite way to k as k goes round the point, in Dresselhaus's pattern. Their component along any one axis makes up at most 50% of their squared length, with each direction of k weighted by its splitting squared.", "Spins at the conduction edge: the band's two branches lie within 1 meV of each other. Near Γ they have no splitting that is linear in k, or one with a coefficient under 0.05 eV Å."]}, "run_times": {"this_property": ["r²SCAN single point, 2 runs (8 atoms): 8 s (36 k-points) and 18 s (147 k-points) on 4 vCPUs (Intel Xeon).", "r²SCAN single point with band energies, 2 runs (8 atoms, 36 k-points): 9 s (bands at 3 k-points) and 17 s (bands at 39 k-points) on 4 vCPUs.", "r²SCAN+SOC single point with band energies (8 atoms, 36 k-points, with a search for the band edges): 50 s on 16 vCPUs (AMD EPYC).", "Together these used 17 vCPU-minutes."]}}